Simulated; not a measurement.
{"formula": "BaNd2PtO5", "space_group": "P4/mbm", "property": "surface energy and band edges", "of": {"face": "(1 0 0)", "termination": "Nd, with 2 O at 1.27 Å beneath it as cut"}, "method": {"name": "r²SCAN on a slab, with HSE06 for the band edges that are marked so", "program": "our DFT code", "known_error": "In our tests on ten faces, ionisation energies were on average 0.4 eV off in HSE06 and 0.8 in r²SCAN, and up to 1.1 and 1.7 too low (MgO), and seven faces' affinities 0.3 and 0.4 eV off on average, and up to 0.9 and 1.2; the surface energy is untested."}, "notes": ["The band edges are the crystal's own, and leave out the face's states in the gap.", "The cut isn't flat, but goes round some atoms.", "The cut breaks 24.8 Nd–O (2.51 to 2.59 Å) and 9.9 Ba–O (3.02 Å) bonds per nm², for the two new faces together.", "The band edges leave out the 4f levels of Nd, which may really lie in the gap and set the ionisation energy or the affinity.", "The slab is bare and stoichiometric. A learned potential (PET-OMat) chose its cut and starting positions, from which r²SCAN relaxed it, with its middle held. A reconstruction may have been missed.", "The remaining notes are on the crystal's structure and ground state.", "Nd is calculated as trivalent, with its 4f electrons held in the core, so their moment and levels are left out. Its PAW file is pslibrary's, regenerated with an added f projector that was set by agreement with VASP.", "The gap in r²SCAN is usually too narrow, but the 4f levels that are left out, above all Pr's and Tb's, can really lie inside a wide gap, and make the real one narrower still.", "With spin–orbit coupling a gap in r²SCAN is usually too narrow, so it needn't be nearer the real one than the gap without.", "The ground state's values with spin–orbit coupling are our DFT code's without it, plus the changes that VASP finds in r²SCAN, since our DFT code can't add it with our PAW files that hold 4f electrons in the core."], "caution": "Some of these results are doubtful; see the notes after them.", "values": {"surface_energy_J_per_m2": 1.68, "ionisation_energy_eV": 1.39, "electron_affinity_eV": -1.43, "ionisation_energy_hse06_eV": 1.91, "electron_affinity_hse06_eV": -1.86, "gap_at_face_eV": 0.59, "empty_surface_states_below_conduction_bottom_eV": 2.23, "tensile_surface_stress_averaged_over_directions_N_per_m": 0.4, "outer_atoms_move_out_from_slab_middle_A": {"Nd": -0.41}}, "structure": {"cell": {"a": 6.781, "c": 5.937}, "sites": [["Ba", "2a", 0, 0, 0], ["Nd", "4h", 0.1732, 0.6732, 0.5], ["Pt", "2d", 0, 0.5, 0], ["O", "2b", 0, 0, 0.5], ["O", "8k", 0.3603, 0.8603, 0.2525]], "relaxed_in": "r²SCAN", "starting_structure": "a measured one from the Crystallography Open Database", "slab": {"atoms": 54, "thickness_A": 20.3, "surface_cell": {"a": 5.94, "b": 6.78, "gamma": 90.0}}}, "ground_state": {"method": "r²SCAN", "program": "our DFT code", "energy_above_hull_meV_per_atom": 0, "magnetic_order_without_4f_moments": "none"}, "notes_on_the_results": {"notes": ["The ionisation energy lies outside the usual range, so it may be wrong.", "The lowest of the face's empty states lies only 0.80 eV under the vacuum level, and so may reach well outside the face.", "The values leave out spin–orbit coupling, which takes the crystal's gap from 2.82 to 2.69 eV, and can move both band edges.", "Another cut of this face gives 1.49 J/m².", "The remaining notes are on the crystal's structure and ground state.", "The crystal's relaxation began in space group P-4b2 with 18 atoms in the primitive cell, and ended within 0.03 Å of the higher symmetry of space group P4/mbm.", "The ground state's band edges weren't searched for again with spin–orbit coupling, so its gap with that may be too wide."]}, "run_times": {"this_property": ["The learned potential PET-OMat, first guess at the structure, which DFT may not use (18 atoms): 11 s on 4 vCPUs (AMD EPYC).", "The learned potential PET-OMat, screening and relaxations of candidate slabs, 3 runs (at most 128 atoms): from 1.8 min (1 face) to 7.3 min (13 faces) on 16 vCPUs (AMD EPYC), summing to 11 min.", "Our DFT code, r²SCAN relaxation in a fixed cell, 8 runs (cell with vacuum): from 23 s (36 atoms, 9 k-points, 6 steps) to 1.7 min (108 atoms, 6 k-points, 7 steps) on 16 vCPUs (AMD EPYC), summing to 7.2 min.", "Our DFT code, r²SCAN single point, 9 runs (cell with vacuum): from 18 s (72 atoms, 2 k-points) to 82 s (108 atoms, 6 k-points) on 16 vCPUs (AMD EPYC), summing to 6.3 min.", "Our DFT code, r²SCAN single point, 8 runs: from 11 s (18 atoms, 48 k-points) to 48 s (54 atoms, 4 k-points, cell with vacuum) on 4 vCPUs (AMD EPYC), summing to 3.7 min.", "Our DFT code, r²SCAN single point with band energies, 4 runs (cell with vacuum): from 50 s (54 atoms, 25 k-points, bands at 22 k-points) to 2.5 min (108 atoms, 6 k-points, bands at 14 k-points) on 16 vCPUs (AMD EPYC), summing to 6.4 min.", "Our DFT code, r²SCAN single point with band energies, 2 runs (18 atoms, 36 k-points, bands at 1 k-point): 10 to 16 s each on 4 vCPUs (AMD EPYC).", "Our DFT code, HSE06 single point with band energies (18 atoms, 36 k-points, bands at 3 k-points): 1.9 min on 16 vCPUs (AMD EPYC).", "Our DFT code, HSE06 single point, 4 runs (cell with vacuum): from 6.0 min (36 atoms, 9 k-points) to 89 min (54 atoms, 4 k-points) on 16 vCPUs (AMD EPYC), summing to 2.3 h.", "Together these used 45 vCPU-hours.", "These runs were for 4 cuts of its faces together."]}}